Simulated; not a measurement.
{"series": "The resistance that guests add to the Σ3 (110) twist boundary of Mo (bcc)", "what_changes": "the guest", "about": "These values are gathered from the members' own records, and the series may have further members that aren't given here. A pair of members is compared in the methods that have both. The methods disagree on it if two put it in opposite orders, each by more than any stated margin, and it's otherwise too close to tell if one is within that margin. Signs are counted likewise. A percentage is null where the mean size is within the margin. Agreement between methods doesn't show that they're right.", "quantities": [{"quantity": "the added specific resistance at 1.19 guests per nm², in fΩ m²", "methods_and_checks": [{"for": ["Ag", "Al", "B", "C", "Cl", "Cu", "F", "H", "Mg", "N", "Ni", "O", "P", "Ru", "S", "Sc", "Si", "Sn", "Ta", "Ti", "W", "Zn"], "about": "Landauer transmission from plane-wave DFT, in r²SCAN, PBEsol and LAK (the meta-GGA of Lebeda, Aschebrock and Kümmel), across one flat, ordered boundary that r²SCAN relaxed from potentials' proposals. The resistance leaves out the perfect crystals' ballistic one. We found no usable measurement of what a known amount of an impurity adds to a boundary's resistance. On elemental metals' clean boundaries this method missed its lab check, as in earlier studies, since real polycrystals resisted up to several times as much. The guests are an ordered array, relaxed from the lowest site that a dilute search found."}, {"for": ["Mn"], "about": "The resistance leaves out the perfect crystals' ballistic one. We found no usable measurement of what a known amount of an impurity adds to a boundary's resistance. On elemental metals' clean boundaries this method missed its lab check, as in earlier studies, since real polycrystals resisted up to several times as much. The guests are an ordered array, relaxed from the lowest site that a dilute search found."}], "members": [{"member": "Ag", "note": "The clean boundary has 0.76 fΩ m² in r²SCAN. In r²SCAN and PBEsol and LAK this cell or the clean one lacks the second, refined self-consistent run, so their difference is less sure.", "r²SCAN": 0.089, "PBEsol": 0.078, "LAK": 0.094}, {"member": "Al", "note": "The clean boundary has 0.76 fΩ m² in r²SCAN. In r²SCAN the guest hardly binds to this boundary, if at all, so it wouldn't gather there. Its site lies 1.2 Å from the plane. In r²SCAN and PBEsol and LAK this cell or the clean one lacks the second, refined self-consistent run, so their difference is less sure.", "r²SCAN": 0.13, "PBEsol": 0.112, "LAK": 0.146}, {"member": "B", "note": "The clean boundary has 0.76 fΩ m² in r²SCAN. In r²SCAN and PBEsol and LAK this cell or the clean one lacks the second, refined self-consistent run, so their difference is less sure.", "r²SCAN": 0.023, "PBEsol": 0.016, "LAK": 0.028}, {"member": "C", "note": "The clean boundary has 0.76 fΩ m² in r²SCAN. In r²SCAN and PBEsol and LAK this cell or the clean one lacks the second, refined self-consistent run, so their difference is less sure.", "r²SCAN": 0.037, "PBEsol": 0.028, "LAK": 0.043}, {"member": "Cl", "note": "The clean boundary has 0.76 fΩ m² in r²SCAN. In r²SCAN and PBEsol and LAK this cell or the clean one lacks the second, refined self-consistent run, so their difference is less sure.", "r²SCAN": 0.215, "PBEsol": 0.186, "LAK": 0.246}, {"member": "Cu", "note": "The clean boundary has 0.76 fΩ m² in r²SCAN. In r²SCAN and PBEsol and LAK this cell or the clean one lacks the second, refined self-consistent run, so their difference is less sure.", "r²SCAN": 0.062, "PBEsol": 0.054, "LAK": 0.064}, {"member": "F", "note": "The clean boundary has 0.76 fΩ m² in r²SCAN. In r²SCAN and PBEsol and LAK this cell or the clean one lacks the second, refined self-consistent run, so their difference is less sure.", "r²SCAN": 0.132, "PBEsol": 0.118, "LAK": 0.143}, {"member": "H", "note": "The clean boundary has 0.76 fΩ m² in r²SCAN. In r²SCAN and PBEsol and LAK this cell or the clean one lacks the second, refined self-consistent run, so their difference is less sure.", "r²SCAN": 0.015, "PBEsol": 0.008, "LAK": 0.02}, {"member": "Mg", "note": "The clean boundary has 0.76 fΩ m² in r²SCAN. In r²SCAN the guest hardly binds to this boundary, if at all, so it wouldn't gather there. Its site lies 1.2 Å from the plane. In r²SCAN and PBEsol and LAK this cell or the clean one lacks the second, refined self-consistent run, so their difference is less sure.", "r²SCAN": 0.128, "PBEsol": 0.11, "LAK": 0.142}, {"member": "Mn", "r²SCAN": 0.084, "PBEsol": 0.058, "LDA": 0.049}, {"member": "N", "note": "The clean boundary has 0.76 fΩ m² in r²SCAN. In r²SCAN and PBEsol and LAK this cell or the clean one lacks the second, refined self-consistent run, so their difference is less sure.", "r²SCAN": 0.065, "PBEsol": 0.052, "LAK": 0.075}, {"member": "Ni", "note": "The clean boundary has 0.76 fΩ m² in r²SCAN. In r²SCAN and PBEsol and LAK this cell or the clean one lacks the second, refined self-consistent run, so their difference is less sure.", "r²SCAN": 0.048, "PBEsol": 0.041, "LAK": 0.047}, {"member": "O", "note": "The clean boundary has 0.76 fΩ m² in r²SCAN. In r²SCAN and PBEsol and LAK this cell or the clean one lacks the second, refined self-consistent run, so their difference is less sure.", "r²SCAN": 0.094, "PBEsol": 0.079, "LAK": 0.106}, {"member": "P", "note": "The clean boundary has 0.76 fΩ m² in r²SCAN. In r²SCAN and PBEsol and LAK this cell or the clean one lacks the second, refined self-consistent run, so their difference is less sure.", "r²SCAN": 0.179, "PBEsol": 0.158, "LAK": 0.198}, {"member": "Ru", "note": "The clean boundary has 0.76 fΩ m² in r²SCAN. In r²SCAN and PBEsol and LAK this cell or the clean one lacks the second, refined self-consistent run, so their difference is less sure.", "r²SCAN": -0.009, "PBEsol": -0.014, "LAK": -0.011}, {"member": "S", "note": "The clean boundary has 0.76 fΩ m² in r²SCAN. In r²SCAN and PBEsol and LAK this cell or the clean one lacks the second, refined self-consistent run, so their difference is less sure.", "r²SCAN": 0.191, "PBEsol": 0.168, "LAK": 0.215}, {"member": "Sc", "note": "The clean boundary has 0.76 fΩ m² in r²SCAN. In r²SCAN the guest hardly binds to this boundary, if at all, so it wouldn't gather there. Its site lies 1.1 Å from the plane. From its start at the searched site the grains slid by 0.4 Å, and neighbours' distances changed by up to 0.3 Å. So the boundary has changed its form, and the added resistance includes that. In r²SCAN and PBEsol and LAK this cell or the clean one lacks the second, refined self-consistent run, so their difference is less sure.", "r²SCAN": 0.115, "PBEsol": 0.094, "LAK": 0.133}, {"member": "Si", "note": "The clean boundary has 0.76 fΩ m² in r²SCAN. In r²SCAN and PBEsol and LAK this cell or the clean one lacks the second, refined self-consistent run, so their difference is less sure.", "r²SCAN": 0.123, "PBEsol": 0.106, "LAK": 0.138}, {"member": "Sn", "note": "The clean boundary has 0.76 fΩ m² in r²SCAN. In r²SCAN and PBEsol and LAK this cell or the clean one lacks the second, refined self-consistent run, so their difference is less sure.", "r²SCAN": 0.167, "PBEsol": 0.146, "LAK": 0.187}, {"member": "Ta", "note": "The clean boundary has 0.76 fΩ m² in r²SCAN. In r²SCAN the guest hardly binds to this boundary, if at all, so it wouldn't gather there. Its site lies 1.1 Å from the plane. In r²SCAN and PBEsol and LAK this cell or the clean one lacks the second, refined self-consistent run, so their difference is less sure.", "r²SCAN": 0.023, "PBEsol": 0.013, "LAK": 0.028}, {"member": "Ti", "note": "The clean boundary has 0.76 fΩ m² in r²SCAN. In r²SCAN the guest hardly binds to this boundary, if at all, so it wouldn't gather there. Its site lies 3.4 Å from the plane, inside a grain. In r²SCAN and PBEsol and LAK this cell or the clean one lacks the second, refined self-consistent run, so their difference is less sure.", "r²SCAN": 0.054, "PBEsol": 0.04, "LAK": 0.065}, {"member": "W", "note": "The clean boundary has 0.76 fΩ m² in r²SCAN. In r²SCAN the guest hardly binds to this boundary, if at all, so it wouldn't gather there. Its site lies 3.4 Å from the plane, inside a grain. In r²SCAN and PBEsol and LAK this cell or the clean one lacks the second, refined self-consistent run, so their difference is less sure.", "r²SCAN": 0.008, "PBEsol": 0.0, "LAK": 0.012}, {"member": "Zn", "note": "The clean boundary has 0.76 fΩ m² in r²SCAN. In r²SCAN and PBEsol and LAK this cell or the clean one lacks the second, refined self-consistent run, so their difference is less sure.", "r²SCAN": 0.103, "PBEsol": 0.09, "LAK": 0.111}], "agreement": {"margin": 0.023, "PBEsol against r²SCAN": {"on_each_member's_sign": {"agree": 18, "disagree": 0, "too_close_to_tell": 5}, "on_each_pair's_order": {"agree": 204, "disagree": 0, "too_close_to_tell": 49}, "mean_difference": -0.0146, "mean_absolute_difference_as_percent_of_the_mean_size": 16.0, "mean_absolute_difference_in_changes_between_members_as_percent_of_their_mean_size": 10.7}, "LAK against r²SCAN": {"on_each_member's_sign": {"agree": 17, "disagree": 0, "too_close_to_tell": 5}, "on_each_pair's_order": {"agree": 191, "disagree": 0, "too_close_to_tell": 40}, "mean_difference": 0.0108, "mean_absolute_difference_as_percent_of_the_mean_size": 12.1, "mean_absolute_difference_in_changes_between_members_as_percent_of_their_mean_size": 12.7}}}, {"quantity": "the added specific resistance at 2.37 guests per nm², in fΩ m²", "methods_and_checks": [{"for": ["Ag", "Al", "B", "C", "Cl", "Cu", "F", "H", "Mg", "N", "Ni", "O", "P", "Ru", "S", "Sc", "Si", "Sn", "Ta", "Ti", "W", "Zn"], "about": "Landauer transmission from plane-wave DFT, in r²SCAN, PBEsol and LAK (the meta-GGA of Lebeda, Aschebrock and Kümmel), across one flat, ordered boundary that r²SCAN relaxed from potentials' proposals. The resistance leaves out the perfect crystals' ballistic one. We found no usable measurement of what a known amount of an impurity adds to a boundary's resistance. On elemental metals' clean boundaries this method missed its lab check, as in earlier studies, since real polycrystals resisted up to several times as much. The guests are an ordered array, relaxed from the lowest site that a dilute search found."}, {"for": ["Mn"], "about": "The resistance leaves out the perfect crystals' ballistic one. We found no usable measurement of what a known amount of an impurity adds to a boundary's resistance. On elemental metals' clean boundaries this method missed its lab check, as in earlier studies, since real polycrystals resisted up to several times as much. The guests are an ordered array, relaxed from the lowest site that a dilute search found."}], "members": [{"member": "Ag", "note": "The clean boundary has 0.76 fΩ m² in r²SCAN. In r²SCAN and PBEsol and LAK this cell or the clean one lacks the second, refined self-consistent run, so their difference is less sure.", "r²SCAN": 0.149, "PBEsol": 0.137, "LAK": 0.159}, {"member": "Al", "note": "The clean boundary has 0.76 fΩ m² in r²SCAN. In r²SCAN the guest hardly binds to this boundary, if at all, so it wouldn't gather there. Its site lies 1.2 Å from the plane. In r²SCAN and PBEsol and LAK this cell or the clean one lacks the second, refined self-consistent run, so their difference is less sure.", "r²SCAN": 0.189, "PBEsol": 0.164, "LAK": 0.217}, {"member": "B", "note": "The clean boundary has 0.76 fΩ m² in r²SCAN. In r²SCAN and PBEsol and LAK this cell or the clean one lacks the second, refined self-consistent run, so their difference is less sure.", "r²SCAN": 0.065, "PBEsol": 0.049, "LAK": 0.086}, {"member": "C", "note": "The clean boundary has 0.76 fΩ m² in r²SCAN. In r²SCAN and PBEsol and LAK this cell or the clean one lacks the second, refined self-consistent run, so their difference is less sure.", "r²SCAN": 0.111, "PBEsol": 0.088, "LAK": 0.135}, {"member": "Cl", "note": "The clean boundary has 0.76 fΩ m² in r²SCAN. From its start at the searched site the grains slid by 0.4 Å, and neighbours' distances changed by up to 0.4 Å. So the boundary has changed its form, and the added resistance includes that. In r²SCAN and PBEsol and LAK this cell or the clean one lacks the second, refined self-consistent run, so their difference is less sure.", "r²SCAN": 0.359, "PBEsol": 0.315, "LAK": 0.4}, {"member": "Cu", "note": "The clean boundary has 0.76 fΩ m² in r²SCAN. In r²SCAN and PBEsol and LAK this cell or the clean one lacks the second, refined self-consistent run, so their difference is less sure.", "r²SCAN": 0.119, "PBEsol": 0.107, "LAK": 0.127}, {"member": "F", "note": "The clean boundary has 0.76 fΩ m² in r²SCAN. In r²SCAN and PBEsol and LAK this cell or the clean one lacks the second, refined self-consistent run, so their difference is less sure.", "r²SCAN": 0.302, "PBEsol": 0.274, "LAK": 0.331}, {"member": "H", "note": "The clean boundary has 0.76 fΩ m² in r²SCAN. In r²SCAN and PBEsol and LAK this cell or the clean one lacks the second, refined self-consistent run, so their difference is less sure.", "r²SCAN": 0.038, "PBEsol": 0.031, "LAK": 0.043}, {"member": "Mg", "note": "The clean boundary has 0.76 fΩ m² in r²SCAN. In r²SCAN the guest hardly binds to this boundary, if at all, so it wouldn't gather there. Its site lies 1.2 Å from the plane. In r²SCAN and PBEsol and LAK this cell or the clean one lacks the second, refined self-consistent run, so their difference is less sure.", "r²SCAN": 0.184, "PBEsol": 0.161, "LAK": 0.207}, {"member": "Mn", "r²SCAN": 0.136, "PBEsol": 0.085, "LDA": 0.067}, {"member": "N", "note": "The clean boundary has 0.76 fΩ m² in r²SCAN. In r²SCAN and PBEsol and LAK this cell or the clean one lacks the second, refined self-consistent run, so their difference is less sure.", "r²SCAN": 0.162, "PBEsol": 0.133, "LAK": 0.192}, {"member": "Ni", "note": "The clean boundary has 0.76 fΩ m² in r²SCAN. In r²SCAN and PBEsol and LAK this cell or the clean one lacks the second, refined self-consistent run, so their difference is less sure.", "r²SCAN": 0.088, "PBEsol": 0.079, "LAK": 0.091}, {"member": "O", "note": "The clean boundary has 0.76 fΩ m² in r²SCAN. In r²SCAN and PBEsol and LAK this cell or the clean one lacks the second, refined self-consistent run, so their difference is less sure.", "r²SCAN": 0.19, "PBEsol": 0.164, "LAK": 0.219}, {"member": "P", "note": "The clean boundary has 0.76 fΩ m² in r²SCAN. From its start at the searched site the grains slid by 0.4 Å, and neighbours' distances changed by up to 0.4 Å. So the boundary has changed its form, and the added resistance includes that. In r²SCAN and PBEsol and LAK this cell or the clean one lacks the second, refined self-consistent run, so their difference is less sure.", "r²SCAN": 0.179, "PBEsol": 0.165, "LAK": 0.196}, {"member": "Ru", "note": "The clean boundary has 0.76 fΩ m² in r²SCAN. In r²SCAN and PBEsol and LAK this cell or the clean one lacks the second, refined self-consistent run, so their difference is less sure.", "r²SCAN": 0.009, "PBEsol": 0.005, "LAK": 0.006}, {"member": "S", "note": "The clean boundary has 0.76 fΩ m² in r²SCAN. From its start at the searched site the grains slid by 0.4 Å, and neighbours' distances changed by up to 0.5 Å. So the boundary has changed its form, and the added resistance includes that. In r²SCAN and PBEsol and LAK this cell or the clean one lacks the second, refined self-consistent run, so their difference is less sure.", "r²SCAN": 0.149, "PBEsol": 0.137, "LAK": 0.166}, {"member": "Sc", "note": "The clean boundary has 0.76 fΩ m² in r²SCAN. In r²SCAN the guest hardly binds to this boundary, if at all, so it wouldn't gather there. Its site lies 1.1 Å from the plane. From its start at the searched site the grains slid by 0.4 Å, and neighbours' distances changed by up to 0.3 Å. So the boundary has changed its form, and the added resistance includes that. In r²SCAN and PBEsol and LAK this cell or the clean one lacks the second, refined self-consistent run, so their difference is less sure.", "r²SCAN": 0.21, "PBEsol": 0.19, "LAK": 0.229}, {"member": "Si", "note": "The clean boundary has 0.76 fΩ m² in r²SCAN. In r²SCAN and PBEsol and LAK this cell or the clean one lacks the second, refined self-consistent run, so their difference is less sure.", "r²SCAN": 0.19, "PBEsol": 0.167, "LAK": 0.212}, {"member": "Sn", "note": "The clean boundary has 0.76 fΩ m² in r²SCAN. In r²SCAN and PBEsol and LAK this cell or the clean one lacks the second, refined self-consistent run, so their difference is less sure.", "r²SCAN": 0.263, "PBEsol": 0.236, "LAK": 0.295}, {"member": "Ta", "note": "The clean boundary has 0.76 fΩ m² in r²SCAN. In r²SCAN the guest hardly binds to this boundary, if at all, so it wouldn't gather there. Its site lies 1.1 Å from the plane. In r²SCAN and PBEsol and LAK this cell or the clean one lacks the second, refined self-consistent run, so their difference is less sure.", "r²SCAN": 0.048, "PBEsol": 0.044, "LAK": 0.052}, {"member": "Ti", "note": "The clean boundary has 0.76 fΩ m² in r²SCAN. In r²SCAN the guest hardly binds to this boundary, if at all, so it wouldn't gather there. Its site lies 3.4 Å from the plane, inside a grain. In r²SCAN and PBEsol and LAK this cell or the clean one lacks the second, refined self-consistent run, so their difference is less sure.", "r²SCAN": 0.091, "PBEsol": 0.08, "LAK": 0.099}, {"member": "W", "note": "The clean boundary has 0.76 fΩ m² in r²SCAN. In r²SCAN the guest hardly binds to this boundary, if at all, so it wouldn't gather there. Its site lies 3.4 Å from the plane, inside a grain. In r²SCAN and PBEsol and LAK this cell or the clean one lacks the second, refined self-consistent run, so their difference is less sure.", "r²SCAN": 0.006, "PBEsol": 0.005, "LAK": 0.009}, {"member": "Zn", "note": "The clean boundary has 0.76 fΩ m² in r²SCAN. In r²SCAN and PBEsol and LAK this cell or the clean one lacks the second, refined self-consistent run, so their difference is less sure.", "r²SCAN": 0.168, "PBEsol": 0.146, "LAK": 0.19}], "agreement": {"margin": 0.023, "PBEsol against r²SCAN": {"on_each_member's_sign": {"agree": 21, "disagree": 0, "too_close_to_tell": 2}, "on_each_pair's_order": {"agree": 212, "disagree": 0, "too_close_to_tell": 41}, "mean_difference": -0.0193, "mean_absolute_difference_as_percent_of_the_mean_size": 13.0, "mean_absolute_difference_in_changes_between_members_as_percent_of_their_mean_size": 13.6}, "LAK against r²SCAN": {"on_each_member's_sign": {"agree": 20, "disagree": 0, "too_close_to_tell": 2}, "on_each_pair's_order": {"agree": 194, "disagree": 0, "too_close_to_tell": 37}, "mean_difference": 0.0178, "mean_absolute_difference_as_percent_of_the_mean_size": 12.2, "mean_absolute_difference_in_changes_between_members_as_percent_of_their_mean_size": 13.1}}}, {"quantity": "the added specific resistance at 4.75 guests per nm², in fΩ m²", "methods_and_checks": [{"for": ["Ag", "Al", "B", "C", "Cl", "Cu", "F", "H", "Mg", "N", "Ni", "O", "P", "Ru", "S", "Sc", "Si", "Sn", "Ta", "Ti", "W", "Zn"], "about": "Landauer transmission from plane-wave DFT, in r²SCAN, PBEsol and LAK (the meta-GGA of Lebeda, Aschebrock and Kümmel), across one flat, ordered boundary that r²SCAN relaxed from potentials' proposals. The resistance leaves out the perfect crystals' ballistic one. We found no usable measurement of what a known amount of an impurity adds to a boundary's resistance. On elemental metals' clean boundaries this method missed its lab check, as in earlier studies, since real polycrystals resisted up to several times as much. The guests are an ordered array, relaxed from the lowest site that a dilute search found."}, {"for": ["Mn"], "about": "The resistance leaves out the perfect crystals' ballistic one. We found no usable measurement of what a known amount of an impurity adds to a boundary's resistance. On elemental metals' clean boundaries this method missed its lab check, as in earlier studies, since real polycrystals resisted up to several times as much. The guests are an ordered array, relaxed from the lowest site that a dilute search found."}], "members": [{"member": "Ag", "note": "The clean boundary has 0.76 fΩ m² in r²SCAN. In r²SCAN and PBEsol and LAK this cell or the clean one lacks the second, refined self-consistent run, so their difference is less sure.", "r²SCAN": 0.285, "PBEsol": 0.253, "LAK": 0.314}, {"member": "Al", "note": "The clean boundary has 0.76 fΩ m² in r²SCAN. In r²SCAN the guest hardly binds to this boundary, if at all, so it wouldn't gather there. Its site lies 1.2 Å from the plane. In r²SCAN and PBEsol and LAK this cell or the clean one lacks the second, refined self-consistent run, so their difference is less sure.", "r²SCAN": 0.384, "PBEsol": 0.343, "LAK": 0.429}, {"member": "B", "note": "The clean boundary has 0.76 fΩ m² in r²SCAN. In r²SCAN and PBEsol and LAK this cell or the clean one lacks the second, refined self-consistent run, so their difference is less sure.", "r²SCAN": 0.199, "PBEsol": 0.171, "LAK": 0.229}, {"member": "C", "note": "The clean boundary has 0.76 fΩ m² in r²SCAN. In r²SCAN and PBEsol and LAK this cell or the clean one lacks the second, refined self-consistent run, so their difference is less sure.", "r²SCAN": 0.136, "PBEsol": 0.114, "LAK": 0.16}, {"member": "Cl", "note": "The clean boundary has 0.76 fΩ m² in r²SCAN. In r²SCAN and PBEsol and LAK this cell or the clean one lacks the second, refined self-consistent run, so their difference is less sure.", "r²SCAN": 0.366, "PBEsol": 0.314, "LAK": 0.413}, {"member": "Cu", "note": "The clean boundary has 0.76 fΩ m² in r²SCAN. In r²SCAN and PBEsol and LAK this cell or the clean one lacks the second, refined self-consistent run, so their difference is less sure.", "r²SCAN": 0.113, "PBEsol": 0.104, "LAK": 0.112}, {"member": "F", "note": "The clean boundary has 0.76 fΩ m² in r²SCAN. In r²SCAN and PBEsol and LAK this cell or the clean one lacks the second, refined self-consistent run, so their difference is less sure.", "r²SCAN": 0.548, "PBEsol": 0.493, "LAK": 0.603}, {"member": "H", "note": "The clean boundary has 0.76 fΩ m² in r²SCAN. In r²SCAN and PBEsol and LAK this cell or the clean one lacks the second, refined self-consistent run, so their difference is less sure.", "r²SCAN": 0.101, "PBEsol": 0.084, "LAK": 0.119}, {"member": "Mg", "note": "The clean boundary has 0.76 fΩ m² in r²SCAN. In r²SCAN the guest hardly binds to this boundary, if at all, so it wouldn't gather there. Its site lies 1.2 Å from the plane. In r²SCAN and PBEsol and LAK this cell or the clean one lacks the second, refined self-consistent run, so their difference is less sure.", "r²SCAN": 0.446, "PBEsol": 0.405, "LAK": 0.486}, {"member": "Mn", "r²SCAN": 0.213, "PBEsol": 0.096, "LDA": 0.078}, {"member": "N", "note": "The clean boundary has 0.76 fΩ m² in r²SCAN. In r²SCAN and PBEsol and LAK this cell or the clean one lacks the second, refined self-consistent run, so their difference is less sure.", "r²SCAN": 0.18, "PBEsol": 0.149, "LAK": 0.212}, {"member": "Ni", "note": "The clean boundary has 0.76 fΩ m² in r²SCAN. In r²SCAN and PBEsol and LAK this cell or the clean one lacks the second, refined self-consistent run, so their difference is less sure.", "r²SCAN": 0.012, "PBEsol": 0.007, "LAK": 0.008}, {"member": "O", "note": "The clean boundary has 0.76 fΩ m² in r²SCAN. In r²SCAN and PBEsol and LAK this cell or the clean one lacks the second, refined self-consistent run, so their difference is less sure.", "r²SCAN": 0.42, "PBEsol": 0.365, "LAK": 0.475}, {"member": "P", "note": "The clean boundary has 0.76 fΩ m² in r²SCAN. From its start at the searched site the grains slid by 0.3 Å, and neighbours' distances changed by up to 1.1 Å. So the boundary has changed its form, and the added resistance includes that. In r²SCAN and PBEsol and LAK this cell or the clean one lacks the second, refined self-consistent run, so their difference is less sure.", "r²SCAN": 0.191, "PBEsol": 0.163, "LAK": 0.216}, {"member": "Ru", "note": "The clean boundary has 0.76 fΩ m² in r²SCAN. In r²SCAN and PBEsol and LAK this cell or the clean one lacks the second, refined self-consistent run, so their difference is less sure.", "r²SCAN": 0.004, "PBEsol": -0.005, "LAK": 0.012}, {"member": "S", "note": "The clean boundary has 0.76 fΩ m² in r²SCAN. From its start at the searched site the grains slid by 0.9 Å, and neighbours' distances changed by up to 0.7 Å. So the boundary has changed its form, and the added resistance includes that. In r²SCAN and PBEsol and LAK this cell or the clean one lacks the second, refined self-consistent run, so their difference is less sure.", "r²SCAN": 0.24, "PBEsol": 0.209, "LAK": 0.271}, {"member": "Sc", "note": "The clean boundary has 0.76 fΩ m² in r²SCAN. In r²SCAN the guest hardly binds to this boundary, if at all, so it wouldn't gather there. Its site lies 1.1 Å from the plane. From its start at the searched site the grains slid by 0.5 Å, and neighbours' distances changed by up to 0.3 Å. So the boundary has changed its form, and the added resistance includes that. In r²SCAN and PBEsol and LAK this cell or the clean one lacks the second, refined self-consistent run, so their difference is less sure.", "r²SCAN": 0.389, "PBEsol": 0.348, "LAK": 0.427}, {"member": "Si", "note": "The clean boundary has 0.76 fΩ m² in r²SCAN. In r²SCAN and PBEsol and LAK this cell or the clean one lacks the second, refined self-consistent run, so their difference is less sure.", "r²SCAN": 0.297, "PBEsol": 0.265, "LAK": 0.326}, {"member": "Sn", "note": "The clean boundary has 0.76 fΩ m² in r²SCAN. In r²SCAN and PBEsol and LAK this cell or the clean one lacks the second, refined self-consistent run, so their difference is less sure.", "r²SCAN": 0.659, "PBEsol": 0.597, "LAK": 0.73}, {"member": "Ta", "note": "The clean boundary has 0.76 fΩ m² in r²SCAN. In r²SCAN the guest hardly binds to this boundary, if at all, so it wouldn't gather there. Its site lies 1.1 Å from the plane. In r²SCAN and PBEsol and LAK this cell or the clean one lacks the second, refined self-consistent run, so their difference is less sure.", "r²SCAN": 0.11, "PBEsol": 0.102, "LAK": 0.118}, {"member": "Ti", "note": "The clean boundary has 0.76 fΩ m² in r²SCAN. In r²SCAN the guest hardly binds to this boundary, if at all, so it wouldn't gather there. Its site lies 3.4 Å from the plane, inside a grain. From its start at the searched site the grains slid by 0.4 Å, and neighbours' distances changed by up to 0.3 Å. So the boundary has changed its form, and the added resistance includes that. In r²SCAN and PBEsol and LAK this cell or the clean one lacks the second, refined self-consistent run, so their difference is less sure.", "r²SCAN": 0.253, "PBEsol": 0.228, "LAK": 0.289}, {"member": "W", "note": "The clean boundary has 0.76 fΩ m² in r²SCAN. In r²SCAN the guest hardly binds to this boundary, if at all, so it wouldn't gather there. Its site lies 3.4 Å from the plane, inside a grain. In r²SCAN and PBEsol and LAK this cell or the clean one lacks the second, refined self-consistent run, so their difference is less sure.", "r²SCAN": 0.015, "PBEsol": 0.013, "LAK": 0.023}, {"member": "Zn", "note": "The clean boundary has 0.76 fΩ m² in r²SCAN. In r²SCAN and PBEsol and LAK this cell or the clean one lacks the second, refined self-consistent run, so their difference is less sure.", "r²SCAN": 0.309, "PBEsol": 0.279, "LAK": 0.334}], "agreement": {"margin": 0.023, "PBEsol against r²SCAN": {"on_each_member's_sign": {"agree": 20, "disagree": 0, "too_close_to_tell": 3}, "on_each_pair's_order": {"agree": 227, "disagree": 1, "too_close_to_tell": 25}, "mean_difference": -0.0336, "mean_absolute_difference_as_percent_of_the_mean_size": 13.2, "mean_absolute_difference_in_changes_between_members_as_percent_of_their_mean_size": 13.1}, "LAK against r²SCAN": {"on_each_member's_sign": {"agree": 19, "disagree": 0, "too_close_to_tell": 3}, "on_each_pair's_order": {"agree": 213, "disagree": 0, "too_close_to_tell": 18}, "mean_difference": 0.0295, "mean_absolute_difference_as_percent_of_the_mean_size": 11.6, "mean_absolute_difference_in_changes_between_members_as_percent_of_their_mean_size": 10.7}}}]}